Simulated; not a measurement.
{"formula": "Mn4ZnGaC2", "space_group": "P-6m2", "property": "magnetic ground state among collinear orders", "method": {"name": "r²SCAN", "program": "dft", "known_error": "On metals of V to Ni other than oxides and halides in our tests, it told rightly whether a magnet has a net moment or is an antiferromagnet in 82 of 96, made strong magnets' net moments 14% too large on average, and gave moments to 13 of 22 that have no magnetic order. Its competing phases and elements may have used any of our builds. Put on one zero, their energies agreed within 0.13 meV per atom in nine of ten, but about one magnetic run in fifty ended in another state."}, "notes": ["The moments are spins alone, and a site's is that within a sphere whose radius is about 0.4 of its atom's shortest bond.", "A label such as Mn1 counts that element's sites, in the structure's order.", "Plain r²SCAN's moments in the antiferromagnetic metals that we tested were about right where the measured ones are large, but 1 to 2 μB too high where those are about 2 μB or less. Plain r²SCAN also gives moments, small or large, to many metals that have no magnetic order."], "caution": "Some of these results are doubtful; see the notes after them.", "values": {"magnetic_order": "antiferromagnetic", "kind_of_order_is_decided_in_this_method": true, "net_moment_μB_per_formula_unit": 0.0, "site_moments_μB": {"Mn1": [2.47, -2.47], "Mn2": [2.53, -2.53], "C": [0.28, -0.28]}, "list_of_orders": [{"order": "the ground state's order (spins opposed in none of the Mn1–Mn2 pairs at 2.72 Å, all of the Mn1–Mn1 pairs at 4.13 Å and all of the Mn2–Mn2 pairs at 4.22 Å)", "energy_meV_per_magnetic_atom": -8.4}, {"order": "spins opposed in none of the Mn1–Mn2 pairs at 2.72 Å, all of the Mn1–Mn1 pairs at 4.13 Å and none of the Mn2–Mn2 pairs at 4.22 Å", "energy_meV_per_magnetic_atom": -5.8}, {"order": "parallel spins", "energy_meV_per_magnetic_atom": 0}, {"order": "spins opposed in all of the Mn1–Mn2 pairs at 2.72 Å, all of the Mn1–Mn1 pairs at 4.13 Å and none of the Mn2–Mn2 pairs at 4.22 Å", "energy_meV_per_magnetic_atom": 145}]}, "structure": {"cell": {"a": 2.891, "c": 12.613}, "sites": [["Mn", "2g", 0, 0, 0.3366], ["Mn", "2h", "1/3", "2/3", 0.1675], ["Zn", "1a", 0, 0, 0], ["Ga", "1d", "1/3", "2/3", 0.5], ["C", "2i", "2/3", "1/3", 0.251]], "relaxed_in": "r²SCAN", "starting_structure": "a calculated one from the Open Quantum Materials Database"}, "ground_state": {"method": "r²SCAN", "program": "dft", "energy_above_hull_meV_per_atom": 15}, "notes_on_the_results": {"notes": ["By their coarse meshes of k-points, the list's energies can be several meV off.", "Spins are parallel out to 3.96 Å, and opposed in all of the Mn1–Mn1 pairs at 4.12 Å and in all of the Mn2–Mn2 pairs at 4.22 Å. The spins form (001) layers 2.1 to 4.2 Å apart, two up and two down.", "This is the lowest state found from 24 collinear starts. The list's distances and energies, per Mn, are from rougher runs with fewer k-points, on the structure relaxed from parallel spins. With the two compared states relaxed and with the full k-points, this state lies 11.1 meV per Mn below parallel spins. The list leaves out further states, from +1.7 up."]}}